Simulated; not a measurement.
{"formula": "Y5Ru4Ag", "space_group": "P4/mmm", "property": "orbital make-up of the electronic states", "method": {"name": "r²SCAN, with Löwdin's projections of the states", "program": "our DFT code", "known_error": "In our tests on 61 crystals, our DFT code and VASP agreed within 0.05 eV on a centre and 1 point on a share nine times in ten, but another choice of orbitals often changes a share by 10 to 60% of itself, and typically moves a centre by 0.1 eV, or by 0.3 for an early metal's d and 0.7 for a metal's p."}, "notes": ["Our DFT code projects the states on free atoms' orbitals, made orthogonal by Löwdin's method, and our own script averages over energy, so counts and shares are approximate.", "A shell's centre is the mean energy of the middle 80% of its filled states, over all its element's atoms, and its marks are the means around their 10% and 90% points. Its count includes its share of the bonds, so a formally empty shell has one too.", "Energies are from the Fermi level, and states are counted down to −12 eV, or −17 for Y 4d. A shell may have gaps between its marks, so its centre is a mean and needn't be a level. Weight in a distant band can pull a mark far out, and the centre too.", "Densities of states are of both spins, and are converged to about 5%, except beside narrow peaks and in dips. Those at the Fermi level are averaged over about 0.1 eV, so beside a steep edge they take in its tail.", "The rest of the states lies in shells that aren't named, such as most elements' outer s, or in no orbital, as between the atoms. Most metals' empty p shells aren't projected on, so their neighbours' counts and shares take in part of that weight.", "The d shell of Y is wide enough to take in part of the neighbours' states, so its weight in the filled states and at the Fermi level can be too high."], "values": {"filled_shells": {"Y 4d": {"electrons_per_atom": 2.1, "centre_eV": -1.84, "lower_mark_eV": -3.3, "upper_mark_eV": -0.5}, "Ru 4d": {"electrons_per_atom": 7.5, "centre_eV": -1.54, "lower_mark_eV": -2.7, "upper_mark_eV": -0.6}, "Ag 4d": {"electrons_per_atom": 9.8, "centre_eV": -5.23, "lower_mark_eV": -5.6, "upper_mark_eV": -4.7}}, "states_at_the_fermi_level_per_eV_per_atom": 0.47, "mean_states_per_eV_per_atom_in_ranges_from_the_fermi_level": {"−1.5 to 0 eV": 1.35, "−0.3 to 0 eV": 0.53, "0 to 0.3 eV": 0.48, "0 to 1.5 eV": 0.45}, "shares_at_the_fermi_level_percent": {"Y 4d": 39, "Ru 4d": 35, "Ag 4d": 1, "the rest": 25}, "states_at_the_fermi_level_per_eV_per_atom_of_its_element": {"Y 4d": 0.37, "Ru 4d": 0.42, "Ag 4d": 0.038}}, "structure": {"cell": {"a": 3.416, "c": 17.488}, "sites": [["Y", "1a", 0, 0, 0], ["Y", "2g", 0, 0, 0.1921], ["Y", "2g", 0, 0, 0.3832], ["Ru", "2h", 0.5, 0.5, 0.0966], ["Ru", "2h", 0.5, 0.5, 0.2934], ["Ag", "1d", 0.5, 0.5, 0.5]], "relaxed_in": "r²SCAN", "starting_structure": "a calculated one from the Alexandria database"}, "ground_state": {"method": "r²SCAN", "program": "our DFT code", "energy_above_hull_meV_per_atom": 14, "magnetic_order": "none"}, "notes_on_the_results": {"notes": ["Within 1.5 eV of the Fermi level the density of states, per eV and atom and averaged over about 0.1 eV, is highest (2.16) at the lower end of that range. Within 1.5 eV of the Fermi level it is lowest (0.29) at +0.95 eV."]}, "run_times": {"this_property": ["Our DFT code, r²SCAN single point with density of states (10 atoms, 300 k-points, 1,444-point k-mesh for the density of states): 18 s on 16 vCPUs (AMD EPYC)."]}}